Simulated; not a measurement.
{"formula": "SrV2O6", "space_group": "Pnma", "property": "electric field gradients and quadrupole couplings", "method": {"name": "r²SCAN", "program": "dft", "known_error": "In our tests on 74 crystals, 83 quadrupole couplings of various elements lay typically 10% from the measured ones, and within 25% four times in five, though small ones can be far off."}, "notes": ["The gradients are for atoms at rest. Vzz is the tensor's principal value of largest size. A coupling is the size of eQVzz/h, for the isotope's tabulated quadrupole moment Q (Stone, IAEA, INDC(NDS)-0833, 2021). A site's number counts its element's sites in the structure's order.", "The remaining notes are on the crystal's structure and ground state.", "In our tests on thirteen oxides of pentavalent V, the gap in r²SCAN was from 13% narrower than the measured one to 30% wider, and more often wider."], "caution": "Some of these results are doubtful; see the notes after them.", "structure": {"cell": {"a": 9.689, "b": 3.646, "c": 12.715}, "sites": [["Sr", "4c", 0.1338, 0.25, 0.1175], ["V", "4c", 0.0025, 0.25, 0.6324], ["V", "4c", 0.2427, 0.25, 0.4067], ["O", "4c", 0.0336, 0.25, 0.404], ["O", "4c", 0.1711, 0.25, 0.608], ["O", "4c", 0.2817, 0.25, 0.2842], ["O", "4c", 0.3078, 0.25, 0.9307], ["O", "4c", 0.3927, 0.25, 0.4751], ["O", "4c", 0.4744, 0.25, 0.7401]], "relaxed_in": "r²SCAN", "starting_structure": "a measured one from the Crystallography Open Database"}, "values": {"sites": {"Sr": {"Vzz_1e21_V_per_m2": -4.19, "asymmetry": 0.5, "isotope": "87Sr", "quadrupole_coupling_size_MHz": 30.9, "highest_NQR_line_MHz": 5.05}, "V1": {"Vzz_1e21_V_per_m2": -6.56, "asymmetry": 0.11, "Vzz_axis": "towards a neighbouring O", "isotope": "51V", "quadrupole_coupling_size_MHz": 8.24, "highest_NQR_line_MHz": 1.76}, "V2": {"Vzz_1e21_V_per_m2": -5.13, "asymmetry": 0.01, "Vzz_axis": "towards a neighbouring O", "isotope": "51V", "quadrupole_coupling_size_MHz": 6.45, "highest_NQR_line_MHz": 1.38}, "O1": {"Vzz_1e21_V_per_m2": 5.32, "asymmetry": 0.44, "isotope": "17O", "quadrupole_coupling_size_MHz": 3.29, "highest_NQR_line_MHz": 0.953}, "O2": {"Vzz_1e21_V_per_m2": -3.3, "asymmetry": 0.68, "isotope": "17O", "quadrupole_coupling_size_MHz": 2.05, "highest_NQR_line_MHz": 0.571}, "O3": {"Vzz_1e21_V_per_m2": 2.07, "asymmetry": 0.97, "isotope": "17O", "quadrupole_coupling_size_MHz": 1.28, "highest_NQR_line_MHz": 0.34}, "O4": {"Vzz_1e21_V_per_m2": -5.01, "asymmetry": 0.96, "isotope": "17O", "quadrupole_coupling_size_MHz": 3.1, "highest_NQR_line_MHz": 0.826}, "O5": {"Vzz_1e21_V_per_m2": -3.51, "asymmetry": 0.96, "isotope": "17O", "quadrupole_coupling_size_MHz": 2.17, "highest_NQR_line_MHz": 0.579}, "O6": {"Vzz_1e21_V_per_m2": -3.33, "asymmetry": 0.02, "isotope": "17O", "quadrupole_coupling_size_MHz": 2.06, "highest_NQR_line_MHz": 0.618}}}, "ground_state": {"method": "r²SCAN", "program": "dft", "energy_above_hull_meV_per_atom": 0, "magnetic_order": "none"}, "notes_on_the_results": {"notes": ["By Löwdin's projections, V1's d orbitals hold 3.21 electrons, and dxy + dx²−y² − (dxz + dyz)/2 − dz² is −0.18, with z along the axis of Vzz; V2's d orbitals hold 3.24 electrons, and dxy + dx²−y² − (dxz + dyz)/2 − dz² is −0.09, with z along the axis of Vzz. These counts move charge from anions to cations, so they compare only between sites with like neighbours, and to about 0.03 electron. A positive imbalance makes Vzz more positive, but uneven p orbitals, which aren't counted, often outweigh it.", "Where the asymmetry is near 1, Vzz's sign and axis say little."]}, "run_times": {"this_property": ["r²SCAN single point with electric field gradients (36 atoms, 84 k-points): 15 s on 16 vCPUs (AMD EPYC).", "r²SCAN single point (36 atoms, 84 k-points): 29 s on 16 vCPUs (AMD EPYC).", "Together these used 12 vCPU-minutes."]}}